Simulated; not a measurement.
{"formula": "Ca2Pt2Au", "space_group": "C2/c", "property": "Bader charges", "method": {"name": "r²SCAN, with Bader's analysis of the density", "program": "our DFT code", "known_error": "In our tests on over 100 crystals, our DFT code's and VASP's mean charges of an element differed by 0.01 e in the median, and by about 0.3 e at most, in perchlorates, where our DFT code's match a calculation with all the electrons."}, "notes": ["A Bader charge is not an oxidation state: in a salt it's usually smaller, and in an alloy it also counts how the atoms share the space.", "Our own script averages the atoms' charges, and gives any maximum of the density on a bond between two like atoms of a non-metal or metalloid to those atoms.", "Electrons between the atoms, as in an electride, count as an atom's unless the density has a maximum there.", "The values leave out spin–orbit coupling."], "values": {"mean_charges_e": {"Ca": 1.41, "Pt": -1.04, "Au": -0.75}, "mean_basin_volumes_Å3": {"Ca": 13.4, "Pt": 26.4, "Au": 26.7}}, "structure": {"cell": {"a": 9.715, "b": 5.511, "c": 8.272, "beta": 106.23}, "sites": [["Ca", "8f", 0.1511, 0.1432, 0.1517], ["Pt", "8f", 0.1323, 0.364, 0.5041], ["Au", "4e", 0, 0.6849, 0.25]], "relaxed_in": "r²SCAN", "starting_structure": "a calculated one from the Alexandria database"}, "ground_state": {"method": "r²SCAN", "program": "our DFT code", "energy_above_hull_meV_per_atom": 34, "magnetic_order": "none"}, "run_times": {"this_property": ["Our DFT code, r²SCAN single point with Bader charges (10 atoms, 405 k-points): 14 s on 16 vCPUs (AMD EPYC)."]}}